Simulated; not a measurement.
{"formula": "Ni3ZnB", "space_group": "Pmma", "property": "orbital make-up of the electronic states", "method": {"name": "r²SCAN, with Löwdin's projections of the states", "program": "our DFT code", "known_error": "In our tests on 61 crystals, our DFT code and VASP agreed within 0.05 eV on a centre and 1 point on a share nine times in ten, but another choice of orbitals often changes a share by 10 to 60% of itself, and typically moves a centre by 0.1 eV, or by 0.3 for an early metal's d and 0.7 for a metal's p."}, "notes": ["Our DFT code projects the states on free atoms' orbitals, made orthogonal by Löwdin's method, and our own script averages over energy, so counts and shares are approximate.", "A shell's centre is the mean energy of the middle 80% of its filled states, over all its element's atoms, and its marks are the means around their 10% and 90% points. Its count includes its share of the bonds, so a formally empty shell has one too.", "In our tests against measurement (in arXiv:1505.05245 and arXiv:2007.11150), r²SCAN put the d states of Zn and Cd 1.6 to 3.2 eV too high.", "Energies are from the Fermi level, and states are counted down to −12 eV, or −17 for Zn 3d and B 2p. A shell may have gaps between its marks, so its centre is a mean and needn't be a level. Weight in a distant band can pull a mark far out, and the centre too.", "Densities of states are of both spins, and are converged to about 5%, except beside narrow peaks and in dips. Those at the Fermi level are averaged over about 0.1 eV, so beside a steep edge they take in its tail.", "The rest of the states lies in shells that aren't named, such as most elements' outer s, or in no orbital, as between the atoms. Most metals' empty p shells aren't projected on, so their neighbours' counts and shares take in part of that weight."], "structure": {"cell": {"a": 6.767, "b": 2.488, "c": 5.882}, "sites": [["Ni", "2e", 0.25, 0, 0.0528], ["Ni", "4i", 0.0516, 0, 0.7173], ["Zn", "2f", 0.25, 0.5, 0.4287], ["B", "2b", 0, 0.5, 0]], "relaxed_in": "r²SCAN", "starting_structure": "a calculated one from the Alexandria database"}, "values": {"filled_shells": {"Ni 3d": {"electrons_per_atom": 8.9, "centre_eV": -2.11, "lower_mark_eV": -4.3, "upper_mark_eV": -0.8}, "Zn 3d": {"electrons_per_atom": 10.0, "centre_eV": -7.47, "lower_mark_eV": -8.0, "upper_mark_eV": -6.7}, "B 2p": {"electrons_per_atom": 2.8, "centre_eV": -4.81, "lower_mark_eV": -8.3, "upper_mark_eV": -1.5}}, "states_at_the_fermi_level_per_eV_per_atom": 0.4, "mean_states_per_eV_per_atom_in_ranges_from_the_fermi_level": {"−1.5 to 0 eV": 1.41, "−0.3 to 0 eV": 0.49, "0 to 0.3 eV": 0.38, "0 to 1.5 eV": 0.32}, "shares_at_the_fermi_level_percent": {"Ni 3d": 72, "B 2p": 10, "Zn 3d": 1, "the rest": 17}, "states_at_the_fermi_level_per_eV_per_atom_of_its_element": {"Ni 3d": 0.48, "Zn 3d": 0.011, "B 2p": 0.21}}, "ground_state": {"method": "r²SCAN", "program": "our DFT code", "energy_above_hull_meV_per_atom": 81, "magnetic_order": "none"}, "notes_on_the_results": {"notes": ["Within 1.5 eV of the Fermi level the density of states, per eV and atom and averaged over about 0.1 eV, is highest (2.35) at −1.25 eV. Within 1.5 eV of the Fermi level it is lowest (0.20) at the upper end of that range."]}, "run_times": {"this_property": ["Our DFT code, r²SCAN single point with density of states (10 atoms, 504 k-points, 2,860-point k-mesh for the density of states): 26 s on 16 vCPUs (AMD EPYC)."]}}